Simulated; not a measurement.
{"title": "Selective deposition: a molecule's loss from a full layer of triazole [1,2,4-triazole] on bare TiN(100), by H₂ [hydrogen]", "notation": "A star marks what is bound to the surface. Where an atom or a bond is called the face's, it may be the layer's.", "scope": "Only a few sorts of loss were searched, and “the by-product” is whatever leaves the layer. The co-reactant has to react within the layer. Any that splits elsewhere on the metal and diffuses in is left out. What leaves may be another tautomer than the inhibitor's.", "series": [{"series": "Selective deposition: a molecule's loss from a layer of triazole [1,2,4-triazole] on each surface, by H₂ [hydrogen]", "what_changes": "the surface"}, {"series": "Selective deposition: a molecule's loss from a layer of each inhibitor on bare TiN(100), by H₂ [hydrogen]", "what_changes": "the inhibitor"}, {"series": "Selective deposition: a molecule's loss from a layer of triazole [1,2,4-triazole] on bare TiN(100), by each co-reactant", "what_changes": "the co-reactant"}], "method": {"slab": "The slab was cut from the bulk crystal, with 4 atomic layers. The lowest 2 are held at the bulk's places. Its pattern was then repeated in a wider cell. It carries a layer of C₂H₂N₃ from triazole, held by N–Ti bonds (triazole → C₂H₂N₃* + ½ H₂), with 10 in the cell, or 5.6 per nm². Learned potentials proposed that packing, and it's full by our own criterion. For each sort of loss up to three molecules were tried, from the half that the potential finds better held (or the nearest pairs, for a disulfide), and the easiest is given. A weaker one may go sooner, and the last ones later. For this record DFT relaxed all but the 80 held atoms of the slab's 230 (Ti₈₀C₂₀H₂₀N₁₁₀), in a periodic cell of 13.36 by 13.36 Å at 90° (1.78 nm²) that is 27.5 Å high.", "dft": "Plane-wave PAW DFT, with a cutoff of 510 eV (around which the plane waves fade out), a 2×2 mesh of k-points shifted from Γ by 0.5 and 0.5 of a step, Gaussian smearing of 0.2 eV and a dipole correction. Each gas is one molecule in a box, at the same cutoff. Structures were converged on r²SCAN+rVV10's own forces, to 0.03 eV/Å unless a doubt says otherwise, by our optimiser, in which a learned potential only chooses the next point. Each energy is then a single point with a search for lower electronic states, magnetic ones included. The values in optB88-vdW, rev-vdW-DF2 and RPBE are such single points on r²SCAN+rVV10's structures, and not those methods' own minima or saddles. RPBE has no dispersion term, so can put a state that dispersion binds, as it does a large adsorbed molecule, far too high.", "search_for_poses": "The bound state is the lowest unreacted one that the searches for reactions met, so only places near the reacting sites were tried.", "search_for_reactions": "The sorts of reaction were chosen by rule, from the molecule's groups and the face's sites. Each was searched with the potential PET-MAD (PET-MAD-S 1.6, learned from r²SCAN without spin), with D3(BJ) added, from many docked starts at a few sites of each kind, by climbing from half-made bonds and by driving them. DFT followed the likeliest paths of the likeliest sorts, going by their tops and by how firmly their products are held. A product is its own path's, and a lower one may lie at another site. A saddle has a negative curvature in DFT, and was followed down on both sides. No barrier was searched for between the gas, the bound state and a path's own start. A lower path, or another reaction altogether, may exist.", "warnings": "The optimiser's points go through the program's interface for dynamics, which can warn of a trajectory's energy whenever the search jumps to an unrelated structure. A real change of electronic state at a given structure shows against its single point, and is then listed as a doubt.", "states": "All of these are r²SCAN+rVV10's, unless a key names another method. An atom's number is its place in the cell, and a bonded neighbour is any atom within about 1.3 times the sum of the covalent radii, which at a saddle can be a mere contact. Energies count from the surface before the step, with any arriving gas far away. An imaginary wavenumber is from DFT's curvature along a direction that the optimiser's model gave, so its size is a lower limit. Where a molecule has no bound empty level, its LUMO is a state of its box. The dipole is the whole cell's, and is positive where its positive end is on top. Lists of vibrations hold the other atoms still, and so can give a smaller imaginary one. Positions are those of the molecule and the atoms that hold it, with the vacuum along +z."}, "known_errors": ["This method's transition states missed our check against measurements: r²SCAN+rVV10 put 18 of 19, mostly of small molecules on silicon and metals, lower against the gas than experiments do, and was off by 0.38 eV on average (76% of their mean size, or 3.7 decades in a rate at 250 °C), and rev-vdW-DF2 by 0.30 eV (59%). A second check judged r²SCAN+rVV10's mean errors by pass marks that we fixed beforehand. Its measurements are mostly of small molecules, and its desorptions mostly of weakly bound ones, near 200 K. The 55 free-energy barriers to desorption from metals were 22% off, mostly too high, which passes, but is no better than guessing one value for all (rev-vdW-DF2 was 30% off, mostly too low, and misses). Without Au and Ag r²SCAN+rVV10's error is 32%, which would miss. The 31 on bare oxides and graphite were 18% off, which passes (rev-vdW-DF2 was 29% off, and misses). The 20 prefactors of desorption were 1.5 decades off, mostly too high, which only just passes, but is no better than guessing one value for all. The 16 free-energy barriers to a first reaction on metals were 26% off, mostly too low, which misses (rev-vdW-DF2 was 26% off, mostly too low, and misses). The 14 free-energy barriers to a layer's decomposition on metals were 51% off, mostly too high, which misses, and is no better than guessing one value for all (rev-vdW-DF2 was 50% off, and misses). The worst was four times too high, in a perfect layer that left its fragments no free site, and 3 more layers gave no value. The 10 chances that a precursor reacts at a collision were 4.2 decades off, too high in 8, which misses, and is no better than guessing one value for all (rev-vdW-DF2 was 4.0 decades off, too high in 8, and misses). About half of those references are our estimates from the dose that saturates a face, whereas the calculation is for its best site. The 12 chances that H₂ or CH₄ reacts at a collision with a metal were 1.6 decades off, too high in 12, which passes (rev-vdW-DF2 was 1.0 decades off, too high in 10, and passes). The 43 full layers' densities were 27% off, which misses. On metals the outcome was right for 42 of 43 molecules that react on heating, and 18 of 27 that leave whole, which misses. Another 5 of its slowest cases hadn't ended. No rate was checked for a precursor of Mo, Ru or Hf, on a native oxide, or for any precursor on a layer.", "Outside the rates, energies are electronic ones, extrapolated to no smearing, with no zero-point, thermal or entropy terms and no spin–orbit coupling. They hold for this slab and coverage, and the slab's size wasn't varied for this case.", "The layer is one small, perfect patch, and its neighbours' rearranging adds noise to every energy. A molecule beside a gap, a step or an earlier loss may go much sooner. One that has made further bonds to the face or to its neighbours, which this layer leaves out, may go much later.", "These are calculated steps on ideal slabs, and no forecast of whether or where a film grows, even where the methods agree. A rule that we built on such steps called 22 of 50 published cases of selective deposition rightly (44%), where always saying “no selectivity” gets 25."], "doubts": ["Some of these results are doubtful; see the notes after them."], "binding": {"value": {"quantity": "adsorption energy, which is negative where it binds. With its sign turned it's the barrier to desorption, if none lies in the way of adsorption", "eV": {"r²SCAN+rVV10": -0.06, "optB88-vdW": -0.08, "rev-vdW-DF2": -0.06, "RPBE": 0.03}, "agreement": "The slab's 3 methods with dispersion agree on the sign, and span 0.02 eV, about a value near zero."}, "held_by": "no bond or hydrogen bond, going by distances", "shortest_distances_Å": {"its H to the face's N": 2.8}, "states": {"the surface alone": {"bonded_neighbours_Å": {"N183": "C184 1.33, C182 1.33", "N190": "C191 1.33, C189 1.33"}, "bader_charges_e": {"N183": -1.16, "N190": -1.15}, "work_function_eV": 6.15, "dipole_e_Å": -3.63}, "the free molecule": {"bonded_neighbours_Å": {"H231": "H232 0.74", "H232": "H231 0.74"}, "bader_charges_e": {"H231": 0.0, "H232": 0.0}, "homo_lumo_gap_eV": {"r²SCAN+rVV10": 10.91}}, "the bound molecule": {"bonded_neighbours_Å": {"N183": "C184 1.33, C182 1.33", "N190": "C191 1.33, C189 1.33", "H231": "H232 0.74", "H232": "H231 0.74"}, "bader_charges_e": {"N183": -1.16, "N190": -1.15, "H231": -0.01, "H232": 0.01, "sum over the atoms from the gas": 0.0}, "work_function_eV": 6.14, "dipole_e_Å": -3.62}}, "vibrations": {"method": "r²SCAN+rVV10, harmonic, with imaginary wavenumbers written as negative", "moving_atoms": "H2", "zero_point_energy_less_the_reactants_eV": 0.06, "wavenumbers_per_cm": [4383, 339, 286, 161, 157, 35]}, "positions_Å": "C182 2.57 1.81 15.69; N183 2.12 2.76 16.51; C184 1.62 3.67 15.67; C189 4.44 5.57 15.67; N190 5.37 6.07 16.48; C191 6.29 6.52 15.64; H231 3.94 3.67 18.43; H232 4.58 4.04 18.43"}, "reactions": [{"sort": "the group's replacement by the co-reactant", "equation": "C₂H₂N₃* + H₂ → triazole + H*", "reacting_bonds": {"where_the_path's_search_began": "at a Ti atom bonded to six N, for the first molecule that was tried", "bonds_to_form": ["H232–N185"], "bonds_to_break": ["H231–H232"], "pairs_that_the_search_drew_together": ["H231–Ti134"], "bonds_free_to_break_or_stay": ["N185–Ti134", "N186–Ti122"]}, "outcome": "Two saddles were found on the path.", "values": [{"quantity": "barrier, from the bound molecule to the highest saddle", "eV": {"r²SCAN+rVV10": 1.15, "optB88-vdW": 1.19, "rev-vdW-DF2": 1.21, "RPBE": 1.4}, "agreement": "The slab's 3 methods with dispersion span 0.06 eV, or 5% of r²SCAN+rVV10's value."}, {"quantity": "energy of the highest saddle, from the reactants apart", "eV": {"r²SCAN+rVV10": 1.09, "optB88-vdW": 1.11, "rev-vdW-DF2": 1.15, "RPBE": 1.43}, "agreement": "The slab's 3 methods with dispersion agree on the sign, and span 0.06 eV, or 6% of r²SCAN+rVV10's value. RPBE, without dispersion, has the same sign as r²SCAN+rVV10."}, {"quantity": "reaction energy with all the products on the surface, from the reactants apart", "eV": {"r²SCAN+rVV10": 0.7, "optB88-vdW": 0.8, "rev-vdW-DF2": 0.77, "RPBE": 1.09}, "agreement": "The slab's 3 methods with dispersion agree on the sign, and span 0.10 eV, or 14% of r²SCAN+rVV10's value. RPBE, without dispersion, has the same sign as r²SCAN+rVV10."}, {"quantity": "reaction energy with the by-product in the gas, from the reactants apart", "eV": {"r²SCAN+rVV10": 2.0, "optB88-vdW": 2.01, "rev-vdW-DF2": 1.84, "RPBE": 0.44}, "agreement": "The slab's 3 methods with dispersion agree on the sign, and span 0.17 eV, or 8% of r²SCAN+rVV10's value. RPBE, without dispersion, has the same sign as r²SCAN+rVV10."}, {"quantity": "desorption energy of the by-product, which includes the surface's relaxation afterwards, with no barrier searched for", "eV": {"r²SCAN+rVV10": 1.3, "optB88-vdW": 1.21, "rev-vdW-DF2": 1.06, "RPBE": -0.65}, "agreement": "The slab's 3 methods with dispersion agree on the sign, and span 0.24 eV, or 18% of r²SCAN+rVV10's value. RPBE, without dispersion, has the opposite sign to r²SCAN+rVV10."}], "states": [{"state": "the path's start", "is": "a minimum", "energy_eV": 0.34, "lengths_Å": {"H232–N185": 2.81, "H231–H232": 0.74, "H231–Ti134": 3.8, "N185–Ti134": 2.19, "N186–Ti122": 2.15}}, {"state": "saddle 1", "is": "a saddle", "energy_eV": 1.09, "lengths_Å": {"H232–N185": 2.08, "H231–H232": 0.75, "H231–Ti134": 2.92, "N185–Ti134": 3.3, "N186–Ti122": 2.06}, "angles_deg": {"H231–H232–N185": 177, "Ti134–N185–H232": 57}, "imaginary_wavenumber_per_cm": 122, "bonded_neighbours_Å": {"Ti122": "N186 2.06, N151 2.09, N143 2.10, N157 2.11, N152 2.14, N102 2.17", "Ti134": "N114 2.02, N152 2.10, N147 2.10, N151 2.10, N146 2.11", "N185": "C184 1.33, N186 1.37", "N186": "C182 1.34, N185 1.37, Ti122 2.06", "H231": "H232 0.75", "H232": "H231 0.75"}, "bader_charges_e": {"Ti122": 1.99, "Ti134": 1.91, "N185": -0.8, "N186": -0.92, "H231": -0.06, "H232": 0.04}, "work_function_eV": 6.2, "dipole_e_Å": -3.68}, {"state": "intermediate 1", "is": "a minimum", "energy_eV": 0.81, "lengths_Å": {"H232–N185": 1.88, "H231–H232": 0.78, "H231–Ti134": 2.04, "N185–Ti134": 3.59, "N186–Ti122": 2.07}}, {"state": "saddle 2", "is": "a saddle", "energy_eV": 0.87, "lengths_Å": {"H232–N185": 1.41, "H231–H232": 0.91, "H231–Ti134": 1.89, "N185–Ti134": 3.49, "N186–Ti122": 2.11}, "angles_deg": {"H231–H232–N185": 172, "Ti134–N185–H232": 29}, "imaginary_wavenumber_per_cm": 556, "bonded_neighbours_Å": {"Ti122": "N151 2.08, N143 2.11, N186 2.11, N157 2.12, N152 2.13, N102 2.16", "Ti134": "H231 1.89, N114 2.08, N147 2.10, N152 2.11, N151 2.11, N146 2.11", "N185": "C184 1.33, N186 1.37", "N186": "C182 1.34, N185 1.37, Ti122 2.11", "H231": "H232 0.91, Ti134 1.89", "H232": "H231 0.91"}, "bader_charges_e": {"Ti122": 1.98, "Ti134": 1.9, "N185": -0.8, "N186": -0.91, "H231": -0.39, "H232": 0.34}, "work_function_eV": 6.09, "dipole_e_Å": -3.57}, {"state": "the path's end", "is": "a minimum", "energy_eV": 0.7, "lengths_Å": {"H232–N185": 1.06, "H231–H232": 1.37, "H231–Ti134": 1.77, "N185–Ti134": 3.56, "N186–Ti122": 2.18}, "bonded_neighbours_Å": {"Ti122": "N151 2.08, N157 2.11, N143 2.11, N102 2.13, N152 2.13, N186 2.18", "Ti134": "H231 1.77, N147 2.10, N152 2.11, N146 2.12, N151 2.12, N114 2.15", "N185": "H232 1.06, C184 1.34, N186 1.36", "N186": "C182 1.33, N185 1.36, Ti122 2.18", "H231": "Ti134 1.77", "H232": "N185 1.06"}, "bader_charges_e": {"Ti122": 1.96, "Ti134": 1.92, "N185": -0.86, "N186": -0.87, "H231": -0.51, "H232": 0.49}, "work_function_eV": 5.94, "dipole_e_Å": -3.42}, {"state": "the surface after the step", "is": "a minimum", "lengths_Å": {"H231–Ti134": 1.74}, "bonded_neighbours_Å": {"Ti122": "N102 1.99, N151 2.07, N143 2.09, N157 2.11, N152 2.11", "Ti134": "H231 1.74, N151 2.10, N152 2.10, N147 2.11, N146 2.12, N114 2.22", "H231": "Ti134 1.74"}, "bader_charges_e": {"Ti122": 1.89, "Ti134": 1.93, "H231": -0.47}, "work_function_eV": 6.07, "dipole_e_Å": -3.54}, {"state": "the leaving gas", "is": "a molecule of C₂H₃N₃", "lengths_Å": {"H232–N185": 1.01}, "bonded_neighbours_Å": {"N185": "H232 1.01, C184 1.34, N186 1.35", "N186": "C182 1.32, N185 1.35", "H232": "N185 1.01"}, "bader_charges_e": {"N185": -0.85, "N186": -0.7, "H232": 0.45}, "homo_lumo_gap_eV": {"r²SCAN+rVV10": 6.06}}], "vibrations_at_its_top": {"method": "r²SCAN+rVV10, harmonic, with imaginary wavenumbers written as negative", "moving_atoms": "C2H4N3", "zero_point_energy_less_the_reactants_eV": 0.1, "wavenumbers_per_cm": [4258, 3286, 3224, 1511, 1373, 1329, 1275, 1199, 1179, 1081, 1023, 962, 904, 891, 700, 686, 669, 514, 434, 311, 227, 210, 196, 168, 121, 86, -152]}, "positions_Å": {"saddle 1": "N102 2.68 1.34 10.24; N114 1.34 4.02 10.26; Ti122 2.67 1.34 12.41; Ti134 1.38 4.02 12.27; N143 4.67 0.70 12.27; N146 -0.64 4.65 12.29; N147 2.01 6.02 12.39; N151 0.71 2.03 12.23; N152 3.37 3.36 12.34; N157 2.00 -0.66 12.43; C182 2.52 0.57 15.41; N183 2.44 1.06 16.63; C184 2.39 2.39 16.39; N185 2.47 2.72 15.11; N186 2.57 1.52 14.46; H187 2.49 -0.47 15.14; H188 2.29 3.13 17.18; H231 1.47 5.36 14.87; H232 1.71 4.66 14.96", "the surface after the step": "N102 2.68 1.34 10.24; N114 1.34 4.02 10.22; Ti122 2.68 1.35 12.23; Ti134 1.38 4.01 12.44; N143 4.67 0.71 12.25; N146 -0.64 4.63 12.28; N147 2.01 6.02 12.40; N151 0.72 2.03 12.22; N152 3.37 3.34 12.36; N157 2.00 -0.64 12.43; H231 1.45 3.92 14.17"}}], "rates": {"about": "Rates are by transition-state theory, from each named method's energies on r²SCAN+rVV10's structures, with a value for each temperature. The spread is the range of the methods' logarithms. rev-vdW-DF2 and optB88-vdW are close kin, so their agreement shows little. Gases are ideal, with their translation, rigid rotation, symmetry number and spin. Calculated vibrations are r²SCAN+rVV10's harmonic ones, of the whole molecule and of the surface's light atoms that it engages. A small imaginary one counts as real, and any under 50 cm⁻¹ is raised to that. Every site is taken to cover 0.2 nm², to match the calculated one, to ignore its neighbours and to trap each molecule that strikes it while it's empty. Desorption follows from that by detailed balance. “At once” marks a constant over kT/h, about 10¹³ s⁻¹, where this theory fails and no spread is given. A reaction's rate is how fast an unreacted site is converted for good, if that were its only reaction. A layer's group that leaves as a molecule counts as lost only once it's in the gas. The rate includes the wait for a molecule, so it can't exceed the collisions, and methods that all reach that limit may still differ on the barrier. Tunnelling, other conformers and a weakly bound molecule's free gliding are left out, so the spread isn't the whole error. These are single steps on an ideal face, and not rates of growth.", "celsius": [150, 250, 350, 450], "gas_pressure_Pa": 10, "log10_collisions_with_a_site_per_second": [5.3, 5.2, 5.2, 5.1], "the_whole_molecule": {"vibrations": "calculated", "entropy_of_adsorption_J_per_mol_K_at_250_C_and_1_bar": -72, "desorption": {"log10_rate_constant_per_second": {"r²SCAN+rVV10": ["at once", "at once", 13.0, 12.9], "rev-vdW-DF2": ["at once", "at once", 13.0, 12.9], "optB88-vdW": [12.9, 12.9, 12.8, 12.8], "spread": [null, null, 0.2, 0.1]}}, "log10_share_of_sites_taken_if_it_did_not_react": {"r²SCAN+rVV10": [-7.9, -7.9, -7.8, -7.8], "rev-vdW-DF2": [-7.9, -7.8, -7.8, -7.8], "optB88-vdW": [-7.6, -7.7, -7.7, -7.7], "spread": [0.3, 0.2, 0.1, 0.1]}}, "reactions": [{"equation": "C₂H₂N₃* + H₂ → triazole + H*", "vibrations": "calculated", "over_its_transition_state_from_the_bound_molecule": {"log10_prefactor_per_second_at_250_C": 11.3, "arrhenius_activation_energy_eV_at_250_C": {"r²SCAN+rVV10": 1.16, "rev-vdW-DF2": 1.22, "optB88-vdW": 1.21}, "log10_rate_constant_per_second": {"r²SCAN+rVV10": [-2.5, 0.1, 1.9, 3.2], "rev-vdW-DF2": [-3.2, -0.4, 1.4, 2.8], "optB88-vdW": [-3.0, -0.3, 1.6, 2.9], "spread": [0.7, 0.5, 0.5, 0.4]}}, "log10_reverse_rate_constant_per_second": {"r²SCAN+rVV10": [9.9, 10.7, 11.3, 11.7], "rev-vdW-DF2": [10.1, 10.9, 11.4, 11.8], "optB88-vdW": [10.8, 11.4, 11.9, 12.2], "spread": [0.9, 0.7, 0.6, 0.5]}, "desorption_of_its_by_product": {"log10_prefactor_per_second_at_250_C": 18.4, "arrhenius_activation_energy_eV_at_250_C": {"r²SCAN+rVV10": 1.2, "rev-vdW-DF2": 0.97, "optB88-vdW": 1.12}, "log10_rate_constant_per_second": {"r²SCAN+rVV10": [4.0, 6.8, 8.6, 10.0], "rev-vdW-DF2": [6.8, 9.0, 10.5, 11.6], "optB88-vdW": [5.0, 7.6, 9.3, 10.5], "spread": [2.8, 2.2, 1.9, 1.6]}}, "log10_chance_that_a_colliding_molecule_reacts_before_it_leaves": {"r²SCAN+rVV10": [-21.5, -16.9, -13.7, -11.5], "rev-vdW-DF2": [-19.6, -15.3, -12.5, -10.6], "optB88-vdW": [-21.7, -17.0, -13.8, -11.6], "spread": [2.1, 1.7, 1.3, 1.0]}, "log10_rate_per_site_per_second": {"r²SCAN+rVV10": [-16.3, -11.7, -8.5, -6.3], "rev-vdW-DF2": [-14.4, -10.1, -7.3, -5.4], "optB88-vdW": [-16.5, -11.8, -8.7, -6.4], "spread": [2.1, 1.7, 1.4, 1.0]}}]}, "notes_on_the_results": {"doubts": ["The layer is crowded, in that its weakest molecule gains 0.5 eV less than a lone one in r²SCAN+rVV10. Any one molecule's loss can relieve that, so a fast loss may only thin the layer."]}, "run_times": ["r²SCAN+rVV10 relaxation, with the learned potential PET-MAD choosing the steps, 4 runs (224 to 232 atoms): 282 to 1,172 s each on 16 vCPUs (AMD EPYC, Intel Xeon).", "r²SCAN+rVV10 single point, with a search for lower electronic states, 9 runs (224 to 232 atoms): 1,157 to 3,182 s each on 16 vCPUs (AMD EPYC, Intel Xeon).", "r²SCAN+rVV10 relaxation of a molecule in the DFT code, with the learned potential PET-MAD choosing the steps, 2 runs (2 to 8 atoms): 15 to 23 s each on 8 vCPUs (AMD EPYC, Intel Xeon).", "r²SCAN+rVV10 single point of a molecule in the DFT code, with a search for lower electronic states, 2 runs (2 to 8 atoms): 15 to 62 s each on 8 vCPUs (AMD EPYC, Intel Xeon).", "search for the step's paths with the learned potential PET-MAD and D3(BJ) (232 atoms): 6,271 s on 32 vCPUs (AMD EPYC).", "r²SCAN+rVV10 search for saddles and their ends in the DFT code, with the learned potential PET-MAD choosing the steps (232 atoms): 3,780 s on 16 vCPUs (Intel Xeon).", "anneals by molecular dynamics, and relaxations with a learned potential, and not DFT (224 atoms): 67 s on one shared H100.", "rev-vdW-DF2 single point of a molecule in the DFT code, with a search for lower electronic states, 2 runs (2 to 8 atoms): 9 to 44 s each on 8 vCPUs (AMD EPYC, Intel Xeon).", "optB88-vdW single point of a molecule in the DFT code, with a search for lower electronic states, 2 runs (2 to 8 atoms): 10 to 22 s each on 8 vCPUs (AMD EPYC, Intel Xeon).", "RPBE single point of a molecule in the DFT code, with a search for lower electronic states, 2 runs (2 to 8 atoms): 5 to 25 s each on 8 vCPUs (AMD EPYC, Intel Xeon).", "rev-vdW-DF2 single point, with a search for lower electronic states (230 atoms): 1,622 s on 16 vCPUs (Intel Xeon).", "optB88-vdW single point, with a search for lower electronic states (230 atoms): 1,636 s on 16 vCPUs (Intel Xeon).", "RPBE single point, with a search for lower electronic states (230 atoms): 1,454 s on 16 vCPUs (Intel Xeon).", "rev-vdW-DF2 single points on 5 structures in the DFT code, with a search for lower electronic states (232 atoms): 3,141 s on 16 vCPUs (Intel Xeon).", "optB88-vdW single points on 5 structures in the DFT code, with a search for lower electronic states (232 atoms): 6,558 s on 16 vCPUs (Intel Xeon).", "RPBE single points on 5 structures in the DFT code, with a search for lower electronic states (232 atoms): 4,634 s on 16 vCPUs (Intel Xeon).", "r²SCAN+rVV10 force constants by finite differences in the DFT code, 5 runs (224 to 232 atoms): 590 to 12,219 s each on 16 vCPUs (Intel Xeon).", "r²SCAN+rVV10 force constants by finite differences in the DFT code, 2 runs (2 to 8 atoms): 29 to 213 s each on 8 vCPUs (AMD EPYC)."]}